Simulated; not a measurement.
{"material": "amorphous InPrO₃ on GaN", "family": "amorphous insulators on GaN and silicon carbide", "design": {"channel": "GaN", "host": "In", "guest": "Pr", "share": 0.5, "nitrogen": 0}, "what": "one cell of amorphous InPrO₃", "formula": "In21Pr21O63", "method": "Quenched from the melt with the learned potential PET-MAD, which also gave the vibrations, and relaxed with its cell in r²SCAN (our DFT code). The gap with vibrations is from one snapshot, so its difference from the gap at rest is noisy. A gap is at Γ. It passes over one filled level for every 20 anions, and up to as many empty ones that are spread over fewer than ten atoms. The optical permittivity is from r²SCAN in VASP.", "check_against_measurements": {"summary": "Barriers for holes were compared with 18 photoemission values from three groups, mostly of simple oxides on GaN. A change of insulator within one group's values was 0.63 eV off, against 1.03 eV for predicting no change, but among the metal oxides alone it was hardly better than predicting no change. Barriers for electrons failed the same check (1.6 eV off, no better than no change), and oxynitrides, the interface's own dipole and the other properties are unchecked.", "properties": {"barrier for holes": {"bar": "missed, with an error in a change of 0.63 eV, where 0.5 was allowed and predicting no change gives 1.03", "least_change_taken_as_resolved": "0.65 eV"}}, "failed": {"barrier for electrons": "an error in a change of 1.63 eV, against a bar of 0.50 and 1.60 for predicting no change"}}, "known_limit": "Against 12 measured cases on GaN and SiC, ten of this method's conduction edges were within about 0.8 eV, as often high as low. MgO's was about 3 eV too low, and that of an oxide of Al and Ti 1.5 eV too high. So a change in the barrier for electrons between insulators was no better than predicting none. Where our DFT code holds a lanthanide's 4f shell in the core, it uses pslibrary's PAW files with an added f projector. That projector was set by agreement with VASP, so a repeat in VASP isn't wholly independent.", "caveats": ["The learned potential treated Pr as La. DFT has Pr with its 4f shell in the core, so the edges leave out any 4f levels.", "By our own rule, a cell is partly crystallised if its cations' strongest Bragg peak is over half a perfect crystal's. Glassy ones have 0.15 to 0.4 of it, and some lie between.", "The hybrid's gaps of these glasses can miss those of real films by about 2 eV either way. Silica's is 9.9 eV against a measured 8.9 (Afanas'ev and Stesmans, 2000), and MgO's barriers on GaN are 2.3 eV for holes and 0.1 for electrons, against a measured 1.2 and 2.8 (Supardan and colleagues, 2019)."], "quench_ps": 13.8, "partly_crystallised": false, "density_g_cm3": 6.485, "optical_permittivity_zz": 4.158, "gap_ev": {"r2scan": 2.524, "hse06": 3.471, "dielectric_dependent_pbe0": 4.116, "dielectric_dependent_pbe0_with_vibrations": 3.97}, "cations": {"In": {"anions_around": 5.095, "median_bond_angstrom": 2.145}, "Pr": {"anions_around": 6.905, "median_bond_angstrom": 2.475}}, "largest_force_left_ev_angstrom": 0.064, "structure_from_learned_potential": {"lattice_angstrom": [[11.842, 0.0, 0.0], [0.0, 11.842, 0.0], [0.0, 0.0, 11.842]], "sites_fractional": [["O", 0.6021, 0.7244, 0.8212], ["O", 0.2593, 0.0792, 0.1559], ["O", 0.1896, 0.279, 0.5945], ["O", 0.7438, 0.9241, 0.7409], ["O", 0.3172, 0.8014, 0.4975], ["O", 0.7512, 0.4589, 0.7609], ["Pr", 0.6656, 0.2792, 0.8597], ["Pr", 0.2082, 0.653, 0.3901], ["Pr", 0.8908, 0.2746, 0.0681], ["O", 0.7765, 0.033, 0.4026], ["In", 0.3825, 0.078, 0.8577], ["O", 0.9164, 0.9645, 0.5828], ["O", 0.7658, 0.1705, 0.6856], ["Pr", 0.3548, 0.1554, 0.5539], ["Pr", 0.5391, 0.8744, 0.697], ["O", 0.9204, 0.7839, 0.1972], ["In", 0.0944, 0.9773, 0.888], ["Pr", 0.9501, 0.5019, 0.297], ["O", 0.7951, 0.6831, 0.9575], ["O", 0.0753, 0.6117, 0.9927], ["In", 0.6129, 0.5564, 0.7839], ["In", 0.9101, 0.152, 0.3453], ["In", 0.1865, 0.2067, 0.0482], ["O", 0.9124, 0.9272, 0.8841], ["O", 0.5227, 0.9341, 0.8841], ["O", 0.4414, 0.2814, 0.7], ["In", 0.1924, 0.4855, 0.068], ["O", 0.3748, 0.012, 0.6938], ["O", 0.5819, 0.9877, 0.5388], ["O", 0.0975, 0.8697, 0.0384], ["In", 0.4646, 0.4079, 0.5812], ["O", 0.7265, 0.8846, 0.0637], ["O", 0.0277, 0.1026, 0.769], ["O", 0.5774, 0.2841, 0.2257], ["Pr", 0.5839, 0.0249, 0.0463], ["O", 0.6391, 0.5342, 0.2929], ["In", 0.7337, 0.8321, 0.8953], ["O", 0.0797, 0.3558, 0.0087], ["O", 0.9881, 0.4195, 0.6609], ["In", 0.1888, 0.458, 0.607], ["O", 0.7485, 0.2675, 0.4068], ["O", 0.1051, 0.8653, 0.7424], ["O", 0.0261, 0.6994, 0.409], ["Pr", 0.1703, 0.6662, 0.8223], ["In", 0.6783, 0.6274, 0.4561], ["In", 0.074, 0.7212, 0.1362], ["In", 0.6752, 0.1453, 0.299], ["O", 0.8874, 0.2772, 0.8666], ["O", 0.4531, 0.5341, 0.7132], ["O", 0.551, 0.0421, 0.2456], ["Pr", 0.5181, 0.894, 0.3816], ["O", 0.001, 0.0041, 0.3057], ["In", 0.3875, 0.6609, 0.601], ["Pr", 0.0726, 0.3001, 0.8015], ["O", 0.4672, 0.2927, 0.4387], ["O", 0.4348, 0.8694, 0.1039], ["O", 0.7279, 0.3661, 0.0234], ["O", 0.7047, 0.7704, 0.3477], ["O", 0.6262, 0.4624, 0.536], ["O", 0.9689, 0.6726, 0.7774], ["O", 0.8354, 0.7513, 0.5736], ["O", 0.7469, 0.1165, 0.9605], ["Pr", 0.7383, 0.6913, 0.1564], ["In", 0.0411, 0.0841, 0.5987], ["O", 0.102, 0.4719, 0.4446], ["O", 0.9895, 0.3025, 0.281], ["O", 0.5473, 0.4405, 0.9061], ["O", 0.8684, 0.528, 0.1283], ["Pr", 0.9146, 0.9646, 0.1042], ["O", 0.5465, 0.7214, 0.5376], ["In", 0.2528, 0.8843, 0.6464], ["Pr", 0.367, 0.3815, 0.8636], ["O", 0.3516, 0.765, 0.7438], ["Pr", 0.5733, 0.4484, 0.1022], ["O", 0.3018, 0.3382, 0.1049], ["O", 0.2685, 0.9581, 0.918], ["O", 0.2497, 0.2064, 0.8786], ["Pr", 0.4491, 0.734, 0.9644], ["Pr", 0.1952, 0.9855, 0.3442], ["O", 0.135, 0.5678, 0.2164], ["O", 0.8324, 0.5231, 0.4598], ["In", 0.9168, 0.8375, 0.7151], ["O", 0.9699, 0.2106, 0.5035], ["Pr", 0.8853, 0.8454, 0.4001], ["O", 0.0356, 0.1101, 0.0143], ["O", 0.2076, 0.8085, 0.2354], ["O", 0.2009, 0.4617, 0.7848], ["O", 0.1859, 0.0153, 0.5429], ["O", 0.1739, 0.6378, 0.6168], ["In", 0.8544, 0.0929, 0.8256], ["In", 0.7462, 0.0327, 0.5783], ["Pr", 0.9681, 0.6076, 0.585], ["In", 0.2671, 0.9128, 0.0919], ["O", 0.5718, 0.6375, 0.0687], ["In", 0.1095, 0.2988, 0.4241], ["Pr", 0.8153, 0.3547, 0.5899], ["O", 0.2299, 0.1927, 0.3686], ["O", 0.8173, 0.1309, 0.1907], ["O", 0.4964, 0.1835, 0.9399], ["Pr", 0.3928, 0.1984, 0.2586], ["In", 0.6152, 0.3814, 0.3741], ["O", 0.3813, 0.031, 0.3923], ["Pr", 0.8947, 0.5373, 0.9223], ["O", 0.3155, 0.5745, 0.9723], ["O", 0.3382, 0.5136, 0.5084]]}, "structure_after_r2scan": {"lattice_angstrom": [[11.942, -0.024, -0.074], [-0.024, 11.521, 0.115], [-0.074, 0.115, 11.872]], "sites_fractional": [["O", 0.594, 0.7287, 0.8233], ["O", 0.2549, 0.0809, 0.1597], ["O", 0.1875, 0.2743, 0.5979], ["O", 0.7381, 0.9112, 0.7335], ["O", 0.3256, 0.8033, 0.4909], ["O", 0.7444, 0.4553, 0.7565], ["Pr", 0.6674, 0.2797, 0.8642], ["Pr", 0.2104, 0.6554, 0.3889], ["Pr", 0.8904, 0.29, 0.0785], ["O", 0.7777, 0.028, 0.407], ["In", 0.381, 0.0718, 0.8592], ["O", 0.9164, 0.9587, 0.5829], ["O", 0.7677, 0.1711, 0.6912], ["Pr", 0.35, 0.1564, 0.5509], ["Pr", 0.5343, 0.8807, 0.6973], ["O", 0.9148, 0.7762, 0.1981], ["In", 0.0928, 0.9747, 0.8903], ["Pr", 0.9538, 0.5084, 0.2978], ["O", 0.785, 0.6738, 0.9519], ["O", 0.0753, 0.6171, 0.9876], ["In", 0.6127, 0.5593, 0.7907], ["In", 0.9067, 0.154, 0.349], ["In", 0.1857, 0.2084, 0.0495], ["O", 0.9087, 0.9261, 0.8827], ["O", 0.5209, 0.9391, 0.8857], ["O", 0.4379, 0.2786, 0.696], ["In", 0.1953, 0.4911, 0.0662], ["O", 0.3702, 0.0115, 0.6928], ["O", 0.5808, 0.9952, 0.5386], ["O", 0.0904, 0.8791, 0.0481], ["In", 0.4738, 0.4075, 0.5763], ["O", 0.7224, 0.8809, 0.0657], ["O", 0.0293, 0.106, 0.7698], ["O", 0.5746, 0.2774, 0.2288], ["Pr", 0.5838, 0.0263, 0.0518], ["O", 0.6581, 0.5189, 0.2616], ["In", 0.7285, 0.8335, 0.8974], ["O", 0.0845, 0.3587, 0.0078], ["O", 0.9873, 0.4205, 0.6657], ["In", 0.2007, 0.4567, 0.6061], ["O", 0.7498, 0.2643, 0.4115], ["O", 0.1053, 0.8657, 0.7432], ["O", 0.0299, 0.7075, 0.4093], ["Pr", 0.1751, 0.6665, 0.8205], ["In", 0.6966, 0.6423, 0.4828], ["In", 0.0684, 0.7215, 0.1346], ["In", 0.6743, 0.1394, 0.3036], ["O", 0.8879, 0.2904, 0.8739], ["O", 0.4575, 0.5295, 0.7085], ["O", 0.5502, 0.0354, 0.2475], ["Pr", 0.5134, 0.8884, 0.3899], ["O", 0.9965, 0.0039, 0.3041], ["In", 0.3917, 0.6611, 0.6002], ["Pr", 0.0737, 0.3025, 0.8069], ["O", 0.4718, 0.2928, 0.4373], ["O", 0.4329, 0.8762, 0.1037], ["O", 0.7208, 0.3657, 0.027], ["O", 0.7017, 0.765, 0.3463], ["O", 0.6313, 0.4699, 0.527], ["O", 0.9687, 0.6697, 0.7705], ["O", 0.8284, 0.7404, 0.5685], ["O", 0.749, 0.111, 0.9631], ["Pr", 0.7346, 0.6769, 0.1534], ["In", 0.0423, 0.0805, 0.6019], ["O", 0.1038, 0.4769, 0.4494], ["O", 0.9887, 0.3079, 0.2827], ["O", 0.5441, 0.4377, 0.9031], ["O", 0.886, 0.5088, 0.119], ["Pr", 0.9068, 0.9693, 0.1025], ["O", 0.5499, 0.73, 0.5461], ["In", 0.25, 0.8795, 0.6428], ["Pr", 0.3692, 0.3734, 0.8584], ["O", 0.3534, 0.7639, 0.7431], ["Pr", 0.5594, 0.4386, 0.099], ["O", 0.312, 0.3449, 0.0967], ["O", 0.2662, 0.9467, 0.9197], ["O", 0.2484, 0.2018, 0.8816], ["Pr", 0.4468, 0.7415, 0.9619], ["Pr", 0.1906, 0.988, 0.3422], ["O", 0.137, 0.5685, 0.2163], ["O", 0.8412, 0.521, 0.4607], ["In", 0.9102, 0.8342, 0.7168], ["O", 0.9684, 0.2113, 0.5063], ["Pr", 0.8821, 0.8447, 0.3929], ["O", 0.0302, 0.1135, 0.0109], ["O", 0.2087, 0.8093, 0.2399], ["O", 0.2049, 0.4617, 0.7826], ["O", 0.1825, 0.0123, 0.5386], ["O", 0.181, 0.6428, 0.6129], ["In", 0.8622, 0.1035, 0.8343], ["In", 0.7468, 0.0316, 0.5817], ["Pr", 0.9798, 0.6071, 0.5807], ["In", 0.2654, 0.9115, 0.096], ["O", 0.5644, 0.6365, 0.069], ["In", 0.107, 0.2996, 0.4272], ["Pr", 0.816, 0.3551, 0.5922], ["O", 0.2295, 0.199, 0.3701], ["O", 0.8155, 0.1346, 0.1934], ["O", 0.4933, 0.1855, 0.9408], ["Pr", 0.3948, 0.1949, 0.2629], ["In", 0.6237, 0.3848, 0.3689], ["O", 0.3787, 0.0339, 0.3908], ["Pr", 0.8983, 0.5349, 0.9118], ["O", 0.3099, 0.5882, 0.9651], ["O", 0.3421, 0.5144, 0.5029]]}, "run_times": ["r²SCAN and HSE06 on the channel's crystal in our DFT code (4 atoms): 11 s on 16 vCPUs (Intel Xeon).", "melt, quench and vibrations of the glass with PET-MAD, 6 runs (105 atoms): 906 to 2,257 s each on 4 vCPUs (AMD EPYC, Intel Xeon).", "r²SCAN relaxation of the glass in our DFT code, 6 runs (105 atoms): 140 to 1,167 s each on 16 vCPUs (AMD EPYC, Intel Xeon).", "levels of the glass in our DFT code, once with HSE06 and twice with dielectric-dependent PBE0, 6 runs (105 atoms): 323 to 586 s each on 16 vCPUs (AMD EPYC, Intel Xeon).", "melt and quench of the insulator on the channel with PET-MAD, 10 runs (287 atoms): 722 to 1,549 s each on 16 vCPUs (AMD EPYC, Intel Xeon).", "r²SCAN relaxation of the stack in our DFT code, 10 runs (377 atoms): 422 to 838 s each on 16 vCPUs (AMD EPYC, Intel Xeon)."]}